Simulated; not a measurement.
{"step": "NHN* → NH* + N*", "face": "TiN(100)", "about": "Part of a network of reactions for the thermal atomic layer deposition of TiN on itself. The slab was cut from the crystal at rev-vdW-DF2's lattice (a = 4.230 Å), and is 6.4 Å thick, with its lowest 50% of atoms held and N and Ti outermost. In rev-vdW-DF2 it had the lowest surface energy of 6 endings with the film's own formula, of 6 low-index faces that aren't polar, each in its smallest cell. In rev-vdW-DF2's tests of this slab with Cl, CO and an adatom, a finer k-mesh than the energies' moved an energy of adsorption by up to 0.03 eV (1.4%), a wider cell (where the site was the same) by 0.010 eV (0.5%), and more held layers by 0.12 eV (6.2%), where the percentages are of those energies' mean size. Its low work function can bring the program's warning of density in the vacuum, but 7.5 Å more vacuum moved the energies of NH₃, NH₂ and Br by under 0.001 eV (0.1% of their binding). Vibrations are taken on a rigid slab, so by the reduced mass the stretch of a bond to one of its N, other than H's, can be a quarter or more too low.", "method": "Plane-wave PAW DFT in our DFT code. rev-vdW-DF2 made the structures and vibrations, from starts that learned potentials proposed, and r²SCAN+rVV10, optB88-vdW and RPBE are single points on those structures. optB88-vdW is close kin to rev-vdW-DF2, so their agreement shows little, and RPBE has no dispersion, so it binds large fragments too weakly. A star marks what is adsorbed. Each fragment is alone in its cell on a clean face, where a film that grows is crowded and rough. Energies are electronic, with no zero-point energy unless they say so. The slab is Ti48N48, with its lowest 48 atoms held, in a cell of 1.07 nm² by 22.5 Å, with a dipole correction. Its k-mesh is 2×2 shifted for structures and 3×3 for energies, which are extrapolated from a Gaussian smearing of 0.2 eV. Each energy had a search for lower electronic states. rev-vdW-DF2's also tested for a magnet, and the other methods have spin only where it found one. Wavenumbers are with the slab held still, so by the reduced mass the stretch of a bond to one of its atoms is too low, by up to about half where that atom is much the lighter. Reactants and products are each at their lowest found, and apart, from runs that aren't among those timed here. Atoms count as bonded within 1.22 times the sum of their covalent radii plus 0.1 Å, and hollows of different stacking aren't told apart.", "search": "The learned potential PET-MAD began 18 scans and 40 guesses with the bonds half made, and refined the lowest, which it also tried at 24 other places. Another learned potential climbed from 32 copies of the lowest tops. DFT tried 2 of the lowest paths, and a lower one may exist. Moves between sites and conformers are taken to be faster than the step. One calculator jumped between all these structures, which is the likely cause of any warning on its trajectory's energy.", "known_errors": ["Against 15 barriers of small molecules on Ru, Rh, Ir and NiAl, derived from measurements (three are those of functionals that match molecular beams, one of them RPBE), the mean absolute error was 0.41 eV (46% of the mean size) in rev-vdW-DF2, 0.50 (55%) in r²SCAN+rVV10, 0.35 (39%) in optB88-vdW and 0.16 (18%) in RPBE. On average rev-vdW-DF2 put the 7 from the gas 0.56 eV (77%) too low, the 5 splittings on the surface 0.29 eV (31%) too low and the 3 recombinations 0.28 eV (22%) too high. In rev-vdW-DF2, 29 differences between them of over 0.2 eV (0.87 on average) were 58% off, and 86% had the right sign. So rev-vdW-DF2 missed our pass mark (0.2 eV and 25%, with differences under 50% off and 85% right in sign). RPBE met it. Trends between faces are barely tested. No measured case had a halogen, a precursor or a large ligand, or was on Mo or a silicide.", "A random 162 steps were searched again on PET-MAD alone, about three times as hard and from another seed. In rev-vdW-DF2 its top was over 0.1 eV lower (about 14% of a typical barrier) in 24, and that much higher in 11. Only 10 of the lower ones were converged saddles that lead to the products, and those were at most 0.5 eV lower.", "As a test of the program alone, VASP made r²SCAN+rVV10 single points on the same structures for 1099 steps of smaller fragments without spin. Its barriers differed from our DFT code's by a mean 0.004 eV (0.6% of their mean size), and by at most 0.03."], "outcome": "The top is a saddle that was converged on DFT's forces, with a negative curvature along its mode. DFT relaxations from its two sides gave the structures before and after it. Those could stop at 0.05 eV/Å, so either may be a shelf and no true minimum.", "top_above_the_reactants_eV": {"rev-vdW-DF2": 1.87, "r²SCAN+rVV10": 1.97, "optB88-vdW": 1.9, "RPBE": 1.92, "range": "0.10 eV, 5% of their mean size (0.10 eV without RPBE)"}, "reaction_energy_eV": {"rev-vdW-DF2": 0.58, "r²SCAN+rVV10": 0.43, "optB88-vdW": 0.54, "RPBE": 0.48, "range": "0.15 eV, 30% of their mean size (0.15 eV without RPBE)", "signs": "agree"}, "rates": {"about": "By transition-state theory, at kT/h over the highest in free energy of the top and the two sides, with no tunnelling, diffusion or count of equivalent paths. Where two fragments meet, a constant is per site, and is to be multiplied by both coverages. The adsorbate's atoms vibrate harmonically on a rigid slab, with imaginary modes and those under 50 cm⁻¹ raised to that, which understates the entropy of what is loosely bound.", "°C": [200, 300, 400], "forward": {"rev-vdW-DF2_zero_point_change_to_the_top_eV": -0.06, "rev-vdW-DF2_prefactor_over_the_top_at_300_°C_per_s": "8.9e+12", "log10_rate_constant_per_s": {"rev-vdW-DF2": [-6.3, -2.9, -0.5], "r²SCAN+rVV10": [-7.4, -3.8, -1.3], "optB88-vdW": [-6.6, -3.2, -0.7], "RPBE": [-6.9, -3.4, -0.9], "range": [1.1, 0.9, 0.8], "range_without_RPBE": [1.1, 0.9, 0.8]}}, "backward": {"rev-vdW-DF2_zero_point_change_to_the_top_eV": -0.01, "rev-vdW-DF2_prefactor_over_the_top_at_300_°C_per_s": "5.1e+12", "log10_rate_constant_per_s": {"rev-vdW-DF2": [-0.9, 1.5, 3.2], "r²SCAN+rVV10": [-3.6, -0.7, 1.3], "optB88-vdW": [-1.7, 0.9, 2.6], "RPBE": [-2.6, 0.1, 1.9], "range": [2.7, 2.2, 1.9], "range_without_RPBE": [2.7, 2.2, 1.9]}}}, "in_rev-vdW-DF2": {"apart": {"NHN*": "N to 1 Ti (×2)", "NH*": "N to 1 Ti", "N*": "N to 1 N and 2 Ti"}, "along_the_path": {"before": {"eV_against_the_top_on_the_structures_mesh": -0.64, "parting_N1–N2_Å": 1.39, "bonded": "N to 1 N and 2 Ti; N to 1 Ti"}, "top": {"eV_against_the_top_on_the_structures_mesh": 0.0, "parting_N1–N2_Å": 1.93, "bonded": "N to 1 N and 2 Ti; N to 1 Ti"}, "after": {"eV_against_the_top_on_the_structures_mesh": -1.13, "parting_N1–N2_Å": 3.19, "bonded": "N to 1 N and 2 Ti; N to 1 Ti"}}, "at_the_top": {"bonds_to_the_slab_Å": {"N1–N(s)": [1.36], "N1–Ti(s)": [2.07, 2.42], "N2–Ti(s)": [1.81]}, "own_bonds_Å": {"N2–H3": 1.02}, "bader_charge_e": -1.06, "bader_charges_e": {"N1": -0.48, "N2": -0.96, "H3": 0.38}, "work_function_eV": {"clean": 3.17, "with_it": 3.44}, "d_band_centre_of_the_bonded_atoms_when_clean_eV": 0.79, "largest_move_of_a_slab_atom_Å": 0.44, "wavenumbers_cm-1": "398i 183 235 334 414 651 675 840 3491", "structure_Å": "N1 0.00 0.00 1.23; N2 -1.75 0.19 2.02; H3 -1.42 0.23 2.99; Ti(s) -2.22 0.12 0.28; Ti(s) 0.30 -1.58 -0.08; N(s) -0.09 0.62 0.02"}}, "run_times": ["a search for a fragment's poses with the learned potential PET-MAD (99 atoms): 217 s on 16 vCPUs (Intel Xeon).", "a search for a step's saddles with the learned potential PET-MAD (99 atoms): 307 s on 16 vCPUs (AMD EPYC).", "rev-vdW-DF2 search for a saddle and its ends in our DFT code, with the learned potential PET-MAD choosing the steps (99 atoms): 642 s on 16 vCPUs (Intel Xeon).", "rev-vdW-DF2 relaxation of a slab in our DFT code (96 atoms): 72 s on 16 vCPUs (Intel Xeon).", "rev-vdW-DF2 single point on a slab in our DFT code, with a search for lower electronic states, 3 runs (96 to 99 atoms): 50 to 317 s each on 16 vCPUs (AMD EPYC, Intel Xeon).", "r²SCAN+rVV10 single point on a slab in our DFT code, with a search for lower electronic states, 2 runs (96 to 99 atoms): 131 s each on 16 vCPUs (AMD EPYC).", "optB88-vdW single point on a slab in our DFT code, with a search for lower electronic states, 2 runs (96 to 99 atoms): 69 to 105 s each on 16 vCPUs (Intel Xeon).", "RPBE single point on a slab in our DFT code, with a search for lower electronic states, 2 runs (96 to 99 atoms): 44 to 47 s each on 16 vCPUs (AMD EPYC, Intel Xeon).", "searches for saddles and their ends with a learned potential, and not DFT (99 atoms): 11 s on one shared H100.", "rev-vdW-DF2 force constants of an adsorbate by finite differences in our DFT code (99 atoms): 251 s on 16 vCPUs (AMD EPYC)."]}